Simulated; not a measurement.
{"material": "rock-salt CaO with 2 Ba for Ca in 16 formula units, with its cations in a quasi-random order, stress-free", "wanted": "its energy against competing phases", "series": ["rock-salt MO with 2 Ba for M in 16 formula units, with its cations in a quasi-random order, stress-free: M changes", "rock-salt CaO with 2 M for Ca in 16 formula units, with its cations in a quasi-random order, stress-free: M changes", "rock-salt CaO with n times 1 Ba for Ca, with its cations in a quasi-random order, stress-free: the share changes"], "method": "Plane-wave PAW DFT in VASP 6.6.1 (a patched build, r10), at 0 K and without spin, in a neutral periodic cell, Ca₁₄Ba₂O₁₆. It has a cutoff of 600 eV, mostly the GW potentials, a correction for Pulay stress, and 16 k-points, moved a quarter of a step off Γ. Its cations' order is the one in that cell whose pair correlations are nearest to a random alloy's. The learned potential PET-MAD searched for distortions from 34 shaken starts, and PBEsol relaxed its lowest minimum. Each functional relaxed the atoms and the lattice itself, and went on downhill wherever a vibration at Γ was unstable, alone or with a strain, whose stiffness was taken from the learned potential. So only distortions with this cell's period were tried. Each other phase has its own search and relaxations, in a cell and on a k-mesh of its own. HSE06's energies are for the r²SCAN+rVV10 structures, as PBEsol's on a fine k-mesh plus the hybrid's change from it on a coarse one.", "definitions": "A formula unit is that of the undoped host, CaO, with its share of any added or missing atoms. Energies have no zero-point or thermal part, and no surfaces. A cell's framework is the bonds of the cations on Ca's sites, up to 1.3 times each one's mean length. The cell counts as its phase while it keeps most of the ideal framework's bonds, gains few others, and keeps roughly its shape, so it may be tilted, distorted, or rebuilt around a dopant. Coordinations are Hoppe's effective ones. Other compounds of these elements, which weren't tried, may lie lower.", "known_errors": ["Against measurements, where the first method is judged by marks that were set beforehand.", "Whether (Be,Mg)O films grow as rock salt or as wurtzite, in r²SCAN+rVV10, PBEsol, the LDA and HSE06: it's right in 2, 2, 2 and 2 of 2 (mark 100%). That passes.", "No energy of splitting has a check against measurements.", "In four cases, finer k-meshes moved these energies by up to 1.5 meV per formula unit (6% of that difference), and HSE06's by up to 4 meV (1% of that one).", "A doped cell is one arrangement, and not an average over them. So the arrangement, and the cell's shape, can decide the sign of a change, and of a trend with the share.", "The learned potential slightly favours polar forms. Of the first 135 cells that were searched again from another seed, two ended lower, by 1 and 4 meV per formula unit. "], "a_formula_unit_could_split_into": {"rock-salt CaO": 0.875, "rock-salt BaO": 0.125}, "its energy over the compounds into which it could split, in meV per formula unit": {"r²SCAN+rVV10": 121.6, "PBEsol": 109.7, "LDA": 120.5, "HSE06": 114.9, "methods_agree_on_the_sign": "yes"}, "each_phase_in_r²SCAN+rVV10": {"rock-salt": {"space_group": "Fmmm", "a_b_c_A": [4.888, 4.885, 4.885], "volume_per_formula_unit_A3": 29.16, "mean_bond_A_and_coordination": {"Ba": [2.589, 6.0], "Ca": [2.416, 5.9]}, "framework's_bonds": {"ideal": 96, "lost": 0, "new": 0}, "largest_shift_from_an_ideal_site_A": 0.24, "HSE06_gap_eV": 4.77}, "rock-salt CaO": {"space_group": "Fm-3m", "a_b_c_A": [4.777, 4.777, 4.777], "volume_per_formula_unit_A3": 27.25, "mean_bond_A_and_coordination": {"Ca": [2.388, 6.0]}, "framework's_bonds": {"ideal": 48, "lost": 0, "new": 0}, "largest_shift_from_an_ideal_site_A": 0.0, "HSE06_gap_eV": 5.34}, "rock-salt BaO": {"space_group": "Fm-3m", "a_b_c_A": [5.521, 5.521, 5.521], "volume_per_formula_unit_A3": 42.08, "mean_bond_A_and_coordination": {"Ba": [2.761, 6.0]}, "framework's_bonds": {"ideal": 48, "lost": 0, "new": 0}, "largest_shift_from_an_ideal_site_A": 0.0, "HSE06_gap_eV": 3.31}}, "run_times": ["a search with the learned potential PET-MAD, 3 runs (16 to 32 atoms): 34 to 48 s each on 16 vCPUs (AMD EPYC, Intel Xeon).", "PBEsol relaxation in VASP, 2 runs (32 atoms): 215 to 420 s each on 32 vCPUs (AMD EPYC, Intel Xeon).", "PBEsol forces on displaced atoms in VASP, 3 runs (32 atoms): 1,318 to 1,599 s each on 32 vCPUs (AMD EPYC).", "r²SCAN+rVV10 relaxation in VASP (32 atoms): 1,034 s on 32 vCPUs (AMD EPYC).", "PBEsol permittivity and Born charges by perturbation theory in VASP, 2 runs (32 atoms): 1,264 to 1,373 s each on 32 vCPUs (Intel Xeon).", "r²SCAN+rVV10 forces on displaced atoms in VASP, 3 runs (32 atoms): 778 to 1,252 s each on 32 vCPUs (AMD EPYC, Intel Xeon).", "r²SCAN+rVV10 relaxation under constant forces in VASP (32 atoms): 1,702 s on 32 vCPUs (AMD EPYC).", "r²SCAN+rVV10 levels on a fine mesh in VASP (32 atoms): 641 s on 32 vCPUs (AMD EPYC).", "PBEsol relaxation under constant forces in VASP (32 atoms): 232 s on 32 vCPUs (Intel Xeon).", "PBEsol levels on a fine mesh in VASP, 2 runs (32 atoms): 251 to 374 s each on 32 vCPUs (AMD EPYC, Intel Xeon).", "LDA relaxation in VASP, 2 runs (32 atoms): 187 to 1,252 s each on 32 vCPUs (AMD EPYC, Intel Xeon).", "LDA forces on displaced atoms in VASP (32 atoms): 1,062 s on 32 vCPUs (AMD EPYC).", "LDA permittivity and Born charges by perturbation theory in VASP (32 atoms): 1,136 s on 32 vCPUs (AMD EPYC).", "LDA relaxation under constant forces in VASP (32 atoms): 452 s on 32 vCPUs (AMD EPYC).", "LDA levels on a fine mesh in VASP (32 atoms): 307 s on 32 vCPUs (AMD EPYC).", "HSE06 single point in VASP, 3 runs (16 to 32 atoms): 238 to 1,576 s each on 32 vCPUs (AMD EPYC, Intel Xeon).", "dielectric-dependent hybrid single point in VASP (32 atoms): 1,587 s on 32 vCPUs (Intel Xeon).", "PBEsol relaxation in VASP, 4 runs (16 atoms): 96 to 214 s each on 16 vCPUs (AMD EPYC).", "PBEsol forces on displaced atoms in VASP, 2 runs (16 atoms): 248 to 486 s each on 16 vCPUs (AMD EPYC).", "r²SCAN+rVV10 relaxation in VASP, 2 runs (16 atoms): 951 to 1,218 s each on 16 vCPUs (AMD EPYC).", "PBEsol permittivity and Born charges by perturbation theory in VASP, 2 runs (16 atoms): 528 to 1,070 s each on 16 vCPUs (AMD EPYC).", "r²SCAN+rVV10 forces on displaced atoms in VASP, 3 runs (16 atoms): 663 to 1,448 s each on 16 vCPUs (AMD EPYC).", "LDA relaxation in VASP, 2 runs (16 atoms): 184 to 287 s each on 16 vCPUs (AMD EPYC).", "LDA forces on displaced atoms in VASP, 2 runs (16 atoms): 131 to 439 s each on 16 vCPUs (AMD EPYC).", "PBEsol levels on a fine mesh in VASP, 2 runs (16 atoms): 185 to 188 s each on 16 vCPUs (AMD EPYC)."]}